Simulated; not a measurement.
{"formula": "Ba3NiTa2O9", "space_group": "P-3m1", "property": "relaxed structure and ground state", "method": {"name": "r²SCAN0", "program": "dft", "in_general": "The crystal is relaxed with density functional theory in a plane-wave PAW code, using r²SCAN0, a hybrid of r²SCAN with a quarter of exact exchange, with spin. DFT starts from a learned potential's guess (PET-MAD or PET-OMat) where that lies near the starting structure, and from the starting structure too where the guess goes far. A few collinear magnetic orders are tried wherever a moment survives, and the relaxation keeps the starting symmetry unless such an order lowers it. All this is at 0 K, for perfectly ordered crystals, without zero-point energy, spin–orbit coupling, a Hubbard U or long-range dispersion forces. Here r²SCAN relaxes each crystal first and searches its magnetic orders. r²SCAN0 then relaxes it again on a coarser k-mesh, and its energy is corrected to the usual mesh by the change that r²SCAN shows between the two. In HSE06, where we tested it, that leaves an error of about 2 meV per atom in an insulator, and up to 20 in a metal. Where both functionals give a crystal no moments and a gap of over 0.15 eV, and r²SCAN shows that the coarser mesh displaces its structure, that is corrected in the same way.", "caveats": ["Elemental Ni's magnetic order and energy are in doubt, since its d orbitals have several states. In our tests in HSE06, a ferromagnet of lower symmetry lay 0.05 eV per atom below the cubic one that was compared."]}, "notes": ["Elemental Ni's magnetic order and energy are in doubt, since its d orbitals have several states. In our tests in HSE06, a ferromagnet of lower symmetry lay 0.05 eV per atom below the cubic one that was compared."], "structure": {"cell": {"a": 5.736, "c": 7.057}, "sites": [["Ba", "1a", 0, 0, 0], ["Ba", "2d", "1/3", "2/3", 0.3386], ["Ni", "1b", 0, 0, 0.5], ["Ta", "2d", "1/3", "2/3", 0.8232], ["O", "3e", 0.5, 0, 0], ["O", "6i", 0.1718, 0.8282, 0.6754]], "relaxed_in": "r²SCAN0", "starting_structure": "a measured one from the Crystallography Open Database", "before_relaxation": {"space_group": "P-3m1", "cell": {"a": 5.755, "c": 7.075}, "sites": [["Ba", "1a", 0, 0, 0], ["Ba", "2d", "1/3", "2/3", 0.3365], ["Ni", "1b", 0, 0, 0.5], ["Ta", "2d", "1/3", "2/3", 0.8226], ["O", "3e", 0.5, 0, 0], ["O", "6i", 0.1695, 0.8305, 0.6743]]}}, "values": {"volume_Å3_per_atom": 13.4, "density_g_per_cm3": 8.07, "formation_energy_eV_per_atom": -3.183, "band_gap_eV": 6.16, "least_direct_gap_eV": 6.27, "magnetic_order": "antiferromagnetic", "net_spin_moment_μB_per_formula_unit": 0.0, "largest_atomic_spin_moment_μB": 1.78}, "measured": ["Measured at an unlisted temperature: a = 5.755 Å and c = 7.075 Å (Lufaso, Chemistry of Materials, 2004; COD 4000402). The relaxed volume is 0.9% smaller. In the measured cell, the relaxed fractional coordinates put every atom within 0.03 Å of its measured place."], "notes_on_the_results": {"notes": ["Relaxed Ba₃NiTa₂O₉: space group P-3m1, 15 atoms in the primitive cell, 13.40 Å³ per atom, 8.07 g/cm³", "Neighbours: Ba1 has 12 O (6 at 2.86 and 6 at 2.87 Å) [BaO₁₂ cuboctahedron]. Ba2 has 12 O (9 at 2.87 and 3 at 2.91 Å) [BaO₁₂ cuboctahedron]. Ni has 6 O at 2.11 Å [NiO₆ octahedron]. Ta has 6 O (3 at 1.91 and 3 at 2.07 Å) [TaO₆ octahedron]. O1 has 2 Ta at 2.07 Å (180° apart) and 4 Ba (2 at 2.87 and 2 at 2.91 Å). O2 has 1 Ta at 1.91 Å, 1 Ni at 2.11 Å (Ta–O–Ni 177°) and 4 Ba (1 at 2.86 and 3 at 2.87 Å). The shortest Ba–Ta distance is 3.42 Å and Ba–Ni 3.50 Å.", "Formation energy: −3.183 eV per atom, from bcc Ba (space group Im-3m), fcc Ni (space group Fm-3m, antiferromagnetic in the lowest state that our search found in r²SCAN0, unlike the real metal), bcc Ta (space group Im-3m) and O₂ molecules.", "Magnetism: antiferromagnetic, with no net moment. Spins are opposed in 2/3 of the Ni–Ni pairs at 5.74 Å and in none at 7.06 Å. The spins form alternating (100) layers, 5.0 Å apart. The moments within atomic spheres, whose radii are about 0.4 of each atom's shortest bond and so grow with it, are Ni ±1.78, O2 ±0.03 μB. r²SCAN searched the magnetic orders from five collinear starts, and its best with opposed spins was then relaxed in r²SCAN0, as were parallel spins. In r²SCAN0 it lies 0.7 meV per Ni below them, which is too little to rank them. In r²SCAN itself, the best order with opposed spins lies 1.4 meV per Ni below parallel spins.", "r²SCAN had relaxed the crystal to 13.56 Å³ per atom.", "Band gap (r²SCAN0): 6.16 eV, indirect. The least direct gap is 6.27 eV. That is in the zone of the magnetic cell, which is twice as large as the crystal's primitive cell and folds its bands. On this structure r²SCAN's gap is 3.15 eV, and direct."]}, "run_times": {"this_calculation": ["r²SCAN single point, 8 runs: from 5 s (15 atoms, 36 k-points, spin-polarised) to 45 s (30 atoms, 18 k-points, spin-polarised) on 4 vCPUs, summing to 3.0 min.", "r²SCAN single point, 6 runs (spin-polarised): from 6 s (15 atoms, 243 k-points) to 29 s (30 atoms, 144 k-points) on 16 vCPUs (AMD EPYC), summing to 70 s.", "r²SCAN relaxation (15 atoms, 4×4×4 k-mesh, spin-polarised, 6 steps): 9 s on 16 vCPUs (AMD EPYC).", "r²SCAN0 single point, 2 runs (spin-polarised): 18 s (15 atoms, 36 k-points) and 69 s (30 atoms, 18 k-points) on 16 vCPUs (AMD EPYC).", "PBEsol+U single point, 2 runs (spin-polarised): 5 s (15 atoms, 18 k-points) and 9 s (30 atoms, 8 k-points) on 4 vCPUs (AMD EPYC).", "r²SCAN0 single point, 2 runs (spin-polarised): 70 s (15 atoms, 36 k-points) and 6.0 min (30 atoms, 18 k-points) on 16 vCPUs (AMD EPYC).", "r²SCAN0 relaxation, 2 runs (spin-polarised, 7 steps): 70 s (15 atoms, 36 k-points) and 2.5 min (30 atoms, 18 k-points) on 16 vCPUs (AMD EPYC).", "r²SCAN single point with band energies, 2 runs (30 atoms, 96 k-points, spin-polarised): 23 s (bands at 26 k-points) and 27 s (bands at 74 k-points) on 16 vCPUs (AMD EPYC).", "r²SCAN0 single point with band energies (30 atoms, 18 k-points, bands at 6 k-points, spin-polarised): 47 s on 16 vCPUs (AMD EPYC).", "Together these used 4.3 vCPU-hours."]}}